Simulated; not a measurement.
{"formula": "BaThTe4", "space_group": "C2/m", "property": "band gap", "method": {"name": "HSE06, without phonons or spin–orbit coupling, but for the values that name the coupling", "program": "dft", "known_error": "In our tests HSE06 closed several narrow gaps, of up to 0.3 eV, and an optical one of 0.75 eV. A zero can also be false where the real crystal has a lower symmetry."}, "notes": ["The calculation keeps the crystal's symmetry, so it could miss a gap that needs orbitals or charges to order, or atoms to pair.", "The remaining notes are on the crystal's structure and ground state.", "A real form can lie above another if it is made at high pressure or temperature. DFT can also misrank two forms, as r²SCAN puts rutile above anatase, and hcp Co above bcc."], "structure": {"cell": {"a": 16.142, "b": 6.482, "c": 10.417, "beta": 128.94}, "sites": [["Ba", "4i", 0.0983, 0, 0.3035], ["Th", "4i", 0.3584, 0, 0.2199], ["Te", "4i", 0.1014, 0, 0.6523], ["Te", "4i", 0.3872, 0, 0.5552], ["Te", "8j", 0.1417, 0.2505, 0.0458]], "relaxed_in": "r²SCAN+rVV10", "starting_structure": "a calculated one from the Materials Project"}, "values": {"band_gap_eV": 0.0, "band_gap_with_spin_orbit_eV": 0.0}, "ground_state": {"method": "r²SCAN+rVV10", "program": "dft", "energy_above_hull_meV_per_atom": 9, "band_gap_eV": 0.0, "band_gap_with_spin_orbit_eV": 0.0, "magnetic_order": "none"}, "notes_on_the_results": {"notes": ["When HSE06 is made self-consistent with spin–orbit coupling, there is still no gap.", "The remaining notes are on the crystal's structure and ground state.", "The crystal lies 9 meV per atom above another structure of this formula, one from our own calculations in space group P2_1."]}, "run_times": {"this_property": ["HSE06 single point with band energies (12 atoms, 45 k-points, bands at 9 k-points): 5.5 min on 32 vCPUs (AMD EPYC).", "r²SCAN+SOC single point with band energies (12 atoms, 75 k-points, with a search for the band edges over many further k-points): 48 s on 16 vCPUs (AMD EPYC).", "HSE06+SOC single point with band energies (12 atoms, 45 k-points, bands at 2 k-points): 86 min on 16 vCPUs (AMD EPYC).", "r²SCAN single point (12 atoms, 24 k-points): 12 s on 4 vCPUs (AMD EPYC).", "r²SCAN single point (12 atoms, 240 k-points): 19 s on 16 vCPUs (AMD EPYC).", "r²SCAN single point with band energies (12 atoms, 108 k-points, bands at 157 k-points): 27 s on 16 vCPUs (AMD EPYC).", "Together these used 26 vCPU-hours."]}}